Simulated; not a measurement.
{"formula": "K2LiNbO4", "space_group": "P2_1/c", "property": "Bader charges", "method": {"name": "r²SCAN, with Bader's analysis of the density", "program": "our DFT code", "known_error": "In our tests on over 100 crystals, our DFT code's and VASP's mean charges of an element differed by 0.01 e in the median, and by about 0.3 e at most, in perchlorates, where our DFT code's match a calculation with all the electrons."}, "notes": ["A Bader charge is not an oxidation state: in a salt it's usually smaller, and in an alloy it also counts how the atoms share the space.", "Our own script averages the atoms' charges, and gives any maximum of the density on a bond between two like atoms of a non-metal or metalloid to those atoms.", "The remaining notes are on the crystal's structure and ground state.", "In a wide-gap oxide of Ti, V, Nb, Ta, Mo or W, the gap in r²SCAN is typically 0 to 15% below the measured edge of absorption, by our tests."], "caution": "The crystal's structure or ground state is in some doubt; see the notes after the results.", "structure": {"cell": {"a": 5.728, "b": 8.417, "c": 10.808, "beta": 87.95}, "sites": [["K", "4e", 0.2533, 0.0122, 0.3779], ["K", "4e", 0.2154, 0.2614, 0.6331], ["Li", "4e", 0.216, -0.0083, 0.8247], ["Nb", "4e", 0.2986, 0.7148, 0.5921], ["O", "4e", 0.1001, 0.5696, 0.6684], ["O", "4e", 0.2836, 0.6998, 0.4213], ["O", "4e", 0.2303, 0.5727, 0.1297], ["O", "4e", 0.3964, 0.18, 0.8641]], "relaxed_in": "r²SCAN", "starting_structure": "a calculated one from the Materials Project"}, "values": {"mean_charges_e": {"K": 0.84, "Li": 0.9, "Nb": 2.63, "O": -1.3}, "mean_basin_volumes_Å3": {"K": 19.4, "Li": 3.2, "Nb": 11.9, "O": 19.1}}, "ground_state": {"method": "r²SCAN", "program": "our DFT code", "energy_above_hull_meV_per_atom": 18, "magnetic_order": "none"}, "notes_on_the_results": {"notes": ["The remaining notes are on the crystal's structure and ground state.", "The crystal's relaxation moved far from the starting structure."]}, "run_times": {"this_property": ["Our DFT code, r²SCAN single point with Bader charges (32 atoms, 90 k-points): 19 s on 16 vCPUs (Intel Xeon)."]}}